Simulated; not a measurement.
{"material": "Cu(111) on MoSi₂(101) (molybdenum disilicide structure)", "family": "metal films on silicides and a germanide", "design": {"metal": "Cu(111)", "substrate": "MoSi2(101)"}, "interface": "Cu(111) on MoSi₂(101) (molybdenum disilicide structure)", "metal_structure": "fcc", "model": "A clean film on a clean face, at 0 K. It is strained to a common cell with at least six of its atoms to a layer, and never to a smaller one or a multiple of that, even where the two lattices match, so it usually meets the face at many different sites. The work of adhesion is the work to part them, or twice the metal's surface energy if that is less. The contact angle follows from it by the Young–Dupré equation.", "method": "r²SCAN+rVV10 with PAW at 450 eV, in the DFT code. The learned potential PET-MAD searched for the face's reconstruction and the film's placing, and DFT relaxed the lowest that it found, with the ceramic's lower half held and the film's outer layers rigid. There is no dipole correction. Each material's crystal and surface energy, and an insulator's band edges, were calculated once beforehand, and aren't among this design's timed runs.", "check_against_measurements": {"summary": "No measurement of wetting was found for these crystals, so the values are unchecked. On insulating oxides and halides, the same method's changes were 0.73 J/m² off, against 0.84 for predicting none.", "properties": {}}, "work_of_adhesion_J_per_m2": 3.43, "work_to_part_J_per_m2": 3.43, "work_to_part_before_sides_relax_J_per_m2": 3.58, "work_to_part_by_PET_MAD_J_per_m2": 2.99, "given_back_as_sides_relax_J_per_m2": {"film": 0.1, "ceramic": 0.04}, "contact_angle_degrees": 32, "metal_surface_energy_J_per_m2": 1.85, "ceramic_surface_energy_mean_of_both_faces_J_per_m2": 2.61, "first_layer_above_highest_ceramic_atom_angstrom": 1.81, "first_layer_to_nearest_ceramic_atom": {"Cu–Si": {"least_angstrom": 2.23, "mean_angstrom": 2.35, "film_atoms": 10, "film_atoms_near_the_least": 10, "near_means_within_angstrom": 0.35}, "Cu–Mo": {"least_angstrom": 2.86, "mean_angstrom": 3.0, "film_atoms": 10, "film_atoms_near_the_least": 9, "near_means_within_angstrom": 0.35}}, "in_the_top_angstrom_of_a_cell_of_the_bare_face": "1 Si and 1 Mo", "area_angstrom2": 54.0, "film_principal_strains": [0.0362, -0.0515], "angle_as_laid_between_film_shortest_in_plane_bond_and_face_shortest_repeat_degrees": 0.0, "k_mesh": [4, 3, 1], "crystals": ["MoSi₂ is indexed in I4/mmm, with a = 3.197 Å, c = 7.811 Å, as DFT relaxed it. It started from the Crystallography Open Database's entry 1010282, which PET-MAD relaxed first."], "structure_relaxed_by_PET_MAD": {"cell_angstrom": [[-5.645, -2.989, 0.0], [6.761, -5.979, 0.0], [0.0, 0.0, 26.616]], "elements": ["Si", "Si", "Si", "Si", "Mo", "Mo", "Mo", "Mo", "Si", "Si", "Si", "Si", "Si", "Si", "Si", "Si", "Mo", "Mo", "Mo", "Mo", "Si", "Si", "Si", "Si", "Si", "Si", "Si", "Si", "Mo", "Mo", "Mo", "Mo", "Si", "Si", "Si", "Si", "Cu", "Cu", "Cu", "Cu", "Cu", "Cu", "Cu", "Cu", "Cu", "Cu", "Cu", "Cu", "Cu", "Cu", "Cu", "Cu", "Cu", "Cu", "Cu", "Cu", "Cu", "Cu", "Cu", "Cu", "Cu", "Cu", "Cu", "Cu", "Cu", "Cu", "Cu", "Cu", "Cu", "Cu", "Cu", "Cu", "Cu", "Cu", "Cu", "Cu"], "positions_angstrom": [[-1.044, -4.731, 5.5], [0.088, -1.742, 5.5], [2.337, -7.721, 5.5], [3.469, -4.731, 5.5], [1.174, -3.863, 6.389], [-3.338, -3.863, 6.389], [4.555, -6.853, 6.389], [0.042, -6.853, 6.389], [2.254, -5.981, 7.295], [-2.259, -5.981, 7.295], [-1.127, -2.992, 7.295], [-5.639, -2.992, 7.295], [0.005, -5.129, 8.276], [1.138, -2.14, 8.276], [-3.375, -2.14, 8.276], [4.518, -5.129, 8.276], [2.265, -4.276, 9.281], [-2.248, -4.276, 9.281], [-1.116, -1.287, 9.281], [1.132, -7.266, 9.281], [-0.007, -3.414, 10.303], [-4.518, -3.417, 10.305], [3.374, -6.41, 10.287], [-1.139, -6.401, 10.289], [1.134, -5.589, 11.217], [2.289, -2.554, 11.232], [-2.217, -2.556, 11.246], [5.662, -5.571, 11.235], [-1.13, -4.708, 12.238], [0.011, -1.71, 12.237], [2.244, -7.676, 12.217], [3.373, -4.7, 12.185], [1.129, -3.872, 12.967], [-3.377, -3.779, 13.046], [4.468, -6.786, 13.091], [-0.056, -6.886, 13.084], [0.288, -3.37, 14.983], [1.873, -5.635, 14.523], [3.281, -7.739, 14.889], [-2.022, -3.794, 14.946], [-0.528, -5.733, 15.012], [0.946, -7.942, 14.928], [-4.449, -4.076, 15.015], [2.751, -3.144, 14.618], [4.206, -5.175, 14.88], [-1.126, -1.348, 14.992], [0.182, -2.042, 17.055], [1.685, -4.191, 16.844], [3.124, -6.238, 16.927], [-2.191, -2.356, 17.001], [-0.708, -4.412, 17.053], [0.771, -6.52, 16.974], [2.212, -8.622, 17.022], [-3.079, -4.796, 16.969], [-1.618, -6.82, 16.99], [5.482, -5.904, 16.998], [0.02, -0.64, 19.06], [1.484, -2.732, 19.06], [2.947, -4.825, 19.06], [4.411, -6.918, 19.06], [-0.886, -3.031, 19.06], [0.578, -5.124, 19.06], [2.041, -7.216, 19.06], [-3.256, -3.33, 19.06], [-1.792, -5.423, 19.06], [-0.328, -7.516, 19.06], [0.392, -3.629, 21.116], [1.855, -5.722, 21.116], [3.319, -7.814, 21.116], [-1.978, -3.928, 21.116], [-0.514, -6.021, 21.116], [0.95, -8.113, 21.116], [-4.347, -4.227, 21.116], [2.761, -3.33, 21.116], [4.225, -5.423, 21.116], [-1.072, -1.536, 21.116]]}, "structure_relaxed_by_DFT": {"cell_angstrom": [[-5.645, -2.989, 0.0], [6.761, -5.979, 0.0], [0.0, 0.0, 26.616]], "elements": ["Si", "Si", "Si", "Si", "Mo", "Mo", "Mo", "Mo", "Si", "Si", "Si", "Si", "Si", "Si", "Si", "Si", "Mo", "Mo", "Mo", "Mo", "Si", "Si", "Si", "Si", "Si", "Si", "Si", "Si", "Mo", "Mo", "Mo", "Mo", "Si", "Si", "Si", "Si", "Cu", "Cu", "Cu", "Cu", "Cu", "Cu", "Cu", "Cu", "Cu", "Cu", "Cu", "Cu", "Cu", "Cu", "Cu", "Cu", "Cu", "Cu", "Cu", "Cu", "Cu", "Cu", "Cu", "Cu", "Cu", "Cu", "Cu", "Cu", "Cu", "Cu", "Cu", "Cu", "Cu", "Cu", "Cu", "Cu", "Cu", "Cu", "Cu", "Cu"], "positions_angstrom": [[-1.044, -4.731, 5.5], [0.088, -1.742, 5.5], [2.337, -7.721, 5.5], [3.469, -4.731, 5.5], [1.174, -3.863, 6.389], [-3.338, -3.863, 6.389], [4.555, -6.853, 6.389], [0.042, -6.853, 6.389], [2.254, -5.981, 7.295], [-2.259, -5.981, 7.295], [-1.127, -2.992, 7.295], [-5.639, -2.992, 7.295], [0.005, -5.129, 8.276], [1.138, -2.14, 8.276], [-3.375, -2.14, 8.276], [4.518, -5.129, 8.276], [2.265, -4.276, 9.281], [-2.248, -4.276, 9.281], [-1.116, -1.287, 9.281], [1.132, -7.266, 9.281], [-0.0, -3.416, 10.284], [-4.513, -3.416, 10.283], [3.376, -6.408, 10.271], [-1.138, -6.406, 10.273], [1.122, -5.578, 11.222], [2.276, -2.549, 11.23], [-2.229, -2.551, 11.237], [5.652, -5.566, 11.231], [-1.152, -4.698, 12.216], [-0.013, -1.7, 12.218], [2.22, -7.664, 12.196], [3.348, -4.688, 12.172], [1.11, -3.852, 12.959], [-3.408, -3.78, 13.01], [4.442, -6.784, 13.052], [-0.073, -6.86, 13.048], [0.278, -3.386, 14.977], [1.834, -5.575, 14.598], [3.264, -7.698, 14.88], [-2.041, -3.793, 14.894], [-0.57, -5.747, 14.983], [0.933, -7.926, 14.878], [-4.458, -4.066, 14.981], [2.715, -3.171, 14.675], [4.191, -5.19, 14.861], [-1.127, -1.358, 14.942], [0.183, -2.044, 17.013], [1.683, -4.187, 16.863], [3.131, -6.244, 16.915], [-2.185, -2.371, 16.956], [-0.711, -4.421, 17.012], [0.774, -6.523, 16.928], [2.215, -8.628, 16.979], [-3.076, -4.802, 16.929], [-1.61, -6.834, 16.96], [5.49, -5.916, 16.949], [0.015, -0.647, 19.012], [1.479, -2.74, 19.012], [2.942, -4.832, 19.012], [4.406, -6.925, 19.012], [-0.891, -3.039, 19.012], [0.573, -5.131, 19.012], [2.037, -7.224, 19.012], [-3.26, -3.338, 19.012], [-1.797, -5.43, 19.012], [-0.333, -7.523, 19.012], [0.387, -3.637, 21.068], [1.851, -5.729, 21.068], [3.314, -7.822, 21.068], [-1.982, -3.936, 21.068], [-0.519, -6.028, 21.068], [0.945, -8.121, 21.068], [-4.352, -4.234, 21.068], [2.756, -3.338, 21.068], [4.22, -5.43, 21.068], [-1.077, -1.544, 21.068]]}, "run_times": ["search of a film's placings with PET-MAD (76 atoms): 51 s on 16 vCPUs (AMD EPYC).", "r²SCAN+rVV10 relaxation of a slab, 5 runs (36 to 76 atoms): 20 to 130 s each on 16 vCPUs (AMD EPYC)."]}